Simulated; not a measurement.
{"formula": "YRu3Si2", "space_group": "P6/mmm", "property": "surface energy and work function", "of": {"face": "(1 0 -1 0)", "terminations": ["Si, with 2 Ru at 0.80 Å beneath it as cut", "YRu, with Si at 1.59 Å beneath it as cut"]}, "method": {"name": "r²SCAN on a slab", "program": "dft", "known_error": "In our r²SCAN tests on four faces of Fe and Ni, work functions were 0.25 to 1.0 eV too low, and Fe's mean surface energy matched measurement; other magnets' are untested."}, "notes": ["The slab was started in the crystal's magnetic order, and no other was tried at the face.", "The surface stress is rough: in our test on one face of a metal, it went from 0.8 to 1.9 N/m with the mesh and the thickness.", "The moments are sizes, for each element's outermost atoms, however deep those lie. Each is within a sphere whose radius is about 0.4 of its atom's shortest bond, so a change in that bond at the face changes the value by that alone.", "The cut breaks 20.0 Y–Ru (3.30 Å), 15.0 Y–Si (3.19 Å), 10.0 Ru–Ru (2.76 Å) and 10.0 Ru–Si (2.42 Å) bonds per nm², for the two new faces together.", "The slab's two sides differ, so its energy and stress are their means, and any pair of numbers is in the order of the terminations.", "The slab is bare and stoichiometric. A learned potential (PET-OMat) chose its cut and starting positions, from which r²SCAN relaxed it, with its middle held. A reconstruction may have been missed, and no other thickness was tried."], "caution": "The crystal's structure or ground state is in some doubt; see the notes after the results.", "values": {"mean_surface_energy_J_per_m2": 2.14, "work_function_eV": [4.94, 3.63], "mean_tensile_surface_stress_averaged_over_directions_N_per_m": 1.4, "outer_atoms_move_out_from_slab_middle_A": [{"Si": -0.31}, {"Y": -0.32, "Ru": 0.06}], "moment_within_spheres_of_topmost_atoms_μB": [{"Ru": 0.38}, {"Ru": 0.44}], "their_moment_within_spheres_in_the_crystal_μB": [{"Ru": 0.34}, {"Ru": 0.34}]}, "structure": {"cell": {"a": 5.52, "c": 3.63}, "sites": [["Y", "1a", 0, 0, 0], ["Ru", "3g", 0.5, 0, 0.5], ["Si", "2c", "1/3", "2/3", 0]], "relaxed_in": "r²SCAN", "starting_structure": "a calculated one from the Materials Project", "slab": {"atoms": 18, "thickness_A": 14.3, "surface_cell": {"a": 3.63, "b": 5.52, "gamma": 90.0}}}, "ground_state": {"method": "r²SCAN", "program": "dft", "energy_above_hull_meV_per_atom": 113, "magnetic_order": "ferromagnetic", "kind_of_order_is_decided_in_this_method": false}, "notes_on_the_results": {"notes": ["Another cut of this face gives 2.23 J/m², as the mean of its two sides.", "The remaining notes are on the crystal's structure and ground state.", "The magnetic order is undecided, since the lowest states are too close to rank with confidence. DFT often gives a metal weak moments that the real one lacks, so this one's may not be real.", "The ground state leaves out spin–orbit coupling, which is strong on Ru, and can change or remove the moments, and with them the order and any gap."]}, "run_times": {"this_property": ["The learned potential PET-OMat, first guess at the structure, which DFT may not use (6 atoms): 7 s on 4 vCPUs (Intel Xeon).", "The learned potential PET-OMat, screening and relaxations of candidate slabs, 3 runs (at most 96 atoms): from 48 s (1 face) to 4.4 min (11 faces) on 16 vCPUs (AMD EPYC), summing to 6.2 min.", "r²SCAN relaxation in a fixed cell, 6 runs (spin-polarised, cell with vacuum): from 19 s (18 atoms, 49 k-points, 4 steps) to 5.1 min (60 atoms, 16 k-points, 9 steps) on 16 vCPUs (AMD EPYC), summing to 12 min.", "r²SCAN single point, 10 runs (spin-polarised): from 28 s (18 atoms, 100 k-points, cell with vacuum) to 3.0 min (60 atoms, 36 k-points, cell with vacuum) on 16 vCPUs, summing to 15 min.", "r²SCAN single point, 2 runs (6 atoms, spin-polarised): 26 s (1,800 k-points) and 84 s (2,100 k-points) on 4 vCPUs (AMD EPYC).", "Together these used 8.8 vCPU-hours.", "These runs were for 6 cuts of its faces together."]}}